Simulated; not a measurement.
{"formula": "ZnGaAlTeSe3", "space_group": "P1", "property": "Seebeck coefficient against doping and temperature", "of": {"carriers": "holes"}, "method": {"name": "Boltzmann equation at a constant relaxation time, on HSE06's bands with spin–orbit coupling, as our own script fitted them to its levels and r²SCAN's", "program": "The DFT code and BoltzTraP2 26.3.1", "known_error": "In our only tests with gaps over 1 eV in r²SCAN, on three oxides and TiCoSb, whose gaps reach 2.2 eV, it fell short of all 14 measured coefficients, typically by a third."}, "notes": ["BoltzTraP2 interpolated the bands from 631 k-points that symmetry leaves distinct, and misses further points near the edges by about 1 meV.", "Each mass is that of one parabolic band with as many holes and the same conductivity or Seebeck coefficient.", "The values without an axis are for grains of all orientations side by side. In so low a symmetry the axes are the conductivity's principal ones, which are found anew at each doping and temperature.", "While one sign of carrier conducts, the coefficient depends on how the relaxation time changes with energy, and not on its length. The second set of values has scattering in proportion to the density of states, which in doped crystals missed measurements by more, nearly always falling short, and sometimes had the wrong sign.", "Doping only moves the Fermi level in the static crystal's bands, which is crude at 10²¹ per cm³. Phonon drag and polarons are left out, and whether the crystal can be so doped or so heated isn't calculated.", "The remaining notes are on the crystal's structure and ground state.", "The gap in r²SCAN+rVV10 is typically 20 to 30% too narrow, by our tests.", "With spin–orbit coupling a gap in r²SCAN+rVV10 is usually too narrow, so it needn't be nearer the real one than the gap without."], "structure": {"cell": {"a": 5.646, "b": 5.669, "c": 6.771, "alpha": 113.42, "beta": 113.74, "gamma": 91.04}, "sites": [["Zn", "1a", 0, 0, 0], ["Ga", "1a", 0.2261, 0.7413, 0.4876], ["Al", "1a", 0.4832, 0.518, 0.0021], ["Te", "1a", 0.6199, 0.1418, 0.7199], ["Se", "1a", 0.1025, 0.6117, 0.7395], ["Se", "1a", 0.3775, 0.3831, 0.257], ["Se", "1a", 0.8571, 0.8846, 0.2559]], "relaxed_in": "r²SCAN+rVV10", "starting_structure": "a calculated one from the Open Quantum Materials Database"}, "values": {"net_doping_per_cm3": [1e+18, 1e+19, 1e+20, 1e+21], "seebeck_coefficient_microvolt_per_K": {"300 K": [446, 257, 118, 57], "600 K": [588, 393, 219, 101], "900 K": [674, 476, 288, 133]}, "seebeck_coefficient_with_scattering_by_density_of_states_microvolt_per_K": {"300 K": [357, 171, 41, 17], "600 K": [475, 280, 109, 29], "900 K": [554, 357, 172, 49]}, "seebeck_coefficient_by_axis_microvolt_per_K": {"best conducting": {"300 K": [445, 256, 114, 52], "600 K": [581, 385, 210, 93], "900 K": [662, 465, 277, 122]}, "second": {"300 K": [453, 266, 138, 68], "600 K": [623, 428, 253, 117], "900 K": [708, 510, 320, 152]}, "third": {"300 K": [442, 255, 120, 67], "600 K": [595, 400, 229, 119], "900 K": [692, 495, 308, 157]}}, "conductivity_over_relaxation_time_1e18_per_ohm_m_s": {"300 K": [0.058, 0.56, 4.5, 31], "600 K": [0.043, 0.43, 3.9, 29], "900 K": [0.035, 0.34, 3.3, 26]}, "conductivity_over_relaxation_time_by_axis_1e18_per_ohm_m_s": {"best conducting": {"300 K": [0.13, 1.3, 10, 63], "600 K": [0.097, 0.95, 8.6, 58], "900 K": [0.074, 0.73, 6.9, 52]}, "second": {"300 K": [0.022, 0.21, 1.9, 19], "600 K": [0.02, 0.19, 1.9, 18], "900 K": [0.018, 0.18, 1.8, 17]}, "third": {"300 K": [0.018, 0.17, 1.3, 9.8], "600 K": [0.013, 0.13, 1.2, 9.8], "900 K": [0.011, 0.11, 1.1, 9.4]}}, "fermi_level_below_the_valence_band_top_eV": {"300 K": [-0.07, 0.0, 0.09, 0.26], "600 K": [-0.21, -0.09, 0.05, 0.25], "900 K": [-0.39, -0.21, -0.02, 0.22]}, "conductivity_mass_in_electron_masses": {"300 K": [0.48, 0.5, 0.62, 0.92], "600 K": [0.65, 0.66, 0.73, 0.98], "900 K": [0.82, 0.82, 0.86, 1.1]}, "seebeck_mass_in_electron_masses": {"300 K": [0.69, 0.72, 0.95, 1.9], "600 K": [1.0, 1.1, 1.2, 1.8], "900 K": [1.3, 1.4, 1.4, 1.7]}, "highest_power_factor_over_relaxation_time_1e10_W_per_m_K2_s": {"300 K": 9.9, "600 K": 29, "900 K": 46}, "doping_at_that_power_factor_per_cm3": {"300 K": 9e+20, "600 K": 8e+20, "900 K": 8e+20}, "seebeck_coefficient_at_that_power_factor_microvolt_per_K": {"300 K": 61, "600 K": 110, "900 K": 144}, "with_a_coefficient_of_at_least_100_microvolt_per_K": {"highest_power_factor_over_relaxation_time_1e10_W_per_m_K2_s": {"300 K": 6.8}, "doping_at_that_power_factor_per_cm3": {"300 K": 2e+20}, "seebeck_coefficient_at_that_power_factor_microvolt_per_K": {"300 K": 101}}, "gap_of_these_bands_eV": 2.5}, "ground_state": {"method": "r²SCAN+rVV10", "program": "dft", "energy_above_hull_meV_per_atom": 29, "magnetic_order": "none"}, "notes_on_the_results": {"notes": ["The bands are r²SCAN's, corrected by a fit to HSE06's own levels at 48 k-points. Near the edges the fit misses a point that is left out of it by about 5 meV, on average.", "The bands have a gap of 2.50 eV, against a gap of 2.12 eV in r²SCAN with spin–orbit coupling.", "Within 0.3 eV of their top, the valence bands have maxima at Γ (one valley) and at Γ (one valley, 0.23 eV lower).", "The highest power factor is sought among the dopings of 10¹⁷ to 10²¹ per cm³ that give the coefficient the carriers' own sign, and leave the Fermi level within 0.5 eV of the gap. At 300 K its coefficient is under 100 μV/K in size, so the carriers' own conduction of heat would leave a poor thermoelectric."]}, "run_times": {"this_property": ["r²SCAN single point (7 atoms, 4×4×4 k-mesh): 10 s on 4 vCPUs (AMD EPYC).", "r²SCAN single point (7 atoms, 294 k-points): 11 s on 16 vCPUs (AMD EPYC).", "r²SCAN single point with band energies (7 atoms, 4×4×4 k-mesh, bands at 202 k-points): 9 s on 16 vCPUs (AMD EPYC).", "r²SCAN single point with band energies (7 atoms, 4×4×4 k-mesh, bands at 14 k-points): 15 s on 4 vCPUs (AMD EPYC).", "r²SCAN+SOC single point with band energies, 8 runs (7 atoms, 4×4×4 k-mesh): from 12 s (bands at 14 k-points) to 63 s (bands at 148 k-points) on 16 vCPUs, summing to 4.8 min.", "Gaussian-process model of a hybrid's correction to the bands, 3 runs: 3 s each on 4 vCPUs (AMD EPYC), summing to 9 s.", "HSE06+SOC single point with band energies, 2 runs (7 atoms, 3×3×3 k-mesh, light settings): 91 s (bands at 15 k-points) and 3.5 min (bands at 19 k-points) on 16 vCPUs (Intel Xeon).", "BoltzTraP2, band interpolation and Boltzmann transport (7 atoms, 14 bands, 631 irreducible k-points): 19 s on 4 vCPUs (AMD EPYC).", "BoltzTraP2, band interpolation and search for valleys (7 atoms, 14 bands, 631 irreducible k-points): 12 s on 4 vCPUs (AMD EPYC).", "Together these used 2.8 vCPU-hours."]}}